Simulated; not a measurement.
{"series": "On fluorides and fluorinated surfaces, Al(CH₃)₂(OCH₃) hands one OCH₃ to a metal atom, and leaves with one of the surface's halogen atoms", "what_changes": "the surface", "about": "These values are gathered from the members' own records, and the series may have further members that aren't given here. A pair of members is compared in the methods that have both. The methods disagree on it if two put it in opposite orders, each by more than any stated margin, and it's otherwise too close to tell if one is within that margin. Signs are counted likewise. A percentage is null where the mean size is within the margin. Agreement between methods doesn't show that they're right.", "quantities": [{"quantity": "the barrier from the lowest earlier minimum on the surface to the saddle, in eV", "methods_and_checks": [{"for": ["LaF₃(0001)", "LiF(100)", "fluorinated wurtzite ZnO(10-10), with 11.9 F per nm²", "β-ZrF₄(100)"], "about": "A model of a step in thermal atomic layer etching. Materials and reagents are varied systematically, so this pair needn't be a known or workable etch. A star marks what is bound to the surface. Each gas is the one written molecule, though some would condense or form dimers, as those of Al and Ga do strongly. Plane-wave PAW DFT on slabs in the DFT code, with no zero-point terms. A learned potential proposed the structures, r²SCAN+rVV10 converged them, and any other method is a single point on those. This sort missed our check against the temperatures at which chlorosilanes begin to exchange Cl for F on fluoride powders, which tests only an order. Over 14 cases, the path's highest point over the free reagent in r²SCAN+rVV10 put 16 of 22 like pairs (73%) in the measured order, where the mark was 75% and chance gives 50%. No other reagent or sort of surface was tested. Si(CH₃)₄, which doesn't react, lay above SiCl₄ on 5 of the 5 fluorides that have both values, where the mark was 5 of 6. No single step's measured barrier was found. RPBE has no dispersion term, so can put a state that dispersion binds, as it does a large adsorbed molecule, far too high. The methods' agreement is therefore also counted without it. A search with twice the effort and another seed led DFT to a highest saddle or a product over 0.1 eV lower in 8 of 28 repeated cases (by up to 1.19 eV), and to another sort of outcome in 3. On bare oxides alone, it found a lower one in 4 of 7. "}, {"for": ["α-cristobalite SiO₂(101) with 4.9 F per nm²"], "about": "A model of a step in thermal atomic layer etching. Materials and reagents are varied systematically, so this pair needn't be a known or workable etch. A star marks what is bound to the surface. Each gas is the one written molecule, though some would condense or form dimers, as those of Al and Ga do strongly. Plane-wave PAW DFT on slabs in the DFT code, with no zero-point terms. A learned potential proposed the structures, r²SCAN+rVV10 converged them, and any other method is a single point on those. This sort missed our check against the temperatures at which chlorosilanes begin to exchange Cl for F on fluoride powders, which tests only an order. Over 14 cases, the path's highest point over the free reagent in r²SCAN+rVV10 put 16 of 22 like pairs (73%) in the measured order, where the mark was 75% and chance gives 50%. No other reagent or sort of surface was tested. Si(CH₃)₄, which doesn't react, lay above SiCl₄ on 5 of the 5 fluorides that have both values, where the mark was 5 of 6. No single step's measured barrier was found. RPBE has no dispersion term, so can put a state that dispersion binds, as it does a large adsorbed molecule, far too high. The methods' agreement is therefore also counted without it. A value “on a cluster” is a hybrid's on the slab, corrected to the named method on a cluster that is cut from it, and so isn't independent of that hybrid's. A search with twice the effort and another seed led DFT to a highest saddle or a product over 0.1 eV lower in 8 of 28 repeated cases (by up to 1.19 eV), and to another sort of outcome in 3. On bare oxides alone, it found a lower one in 4 of 7. "}], "members": [{"member": "LaF₃(0001)", "note": "F* + Al(CH₃)₂(OCH₃) → OCH₃* + AlF(CH₃)₂. Al goes to a bridging F that isn't bonded to that La atom. The Al–F bond is already made at the path's start, and its forming may have a barrier. The path starts after a move of one of the surface's F, whose barrier is unknown. In r²SCAN+rVV10 this path's own products lie 1.0 eV above the saddle. No path was converged up to one of its minima, so a higher saddle may lie there. Its own record lists a doubt.", "r²SCAN+rVV10": 1.27, "HSE06-D3(BJ)": 1.27, "rev-vdW-DF2": 1.16, "RPBE": 1.08, "ωB97M-V": 1.31}, {"member": "LiF(100)", "note": "F* + Al(CH₃)₂(OCH₃) → OCH₃* + AlF(CH₃)₂. Al goes to a bridging F that isn't bonded to that Li atom. In r²SCAN+rVV10 this path's own products lie 0.6 eV above the saddle. Its own record lists a doubt.", "r²SCAN+rVV10": 1.41, "HSE06-D3(BJ)": 1.39, "rev-vdW-DF2": 1.36, "RPBE": 1.45, "ωB97M-V": 1.39}, {"member": "fluorinated wurtzite ZnO(10-10), with 11.9 F per nm²", "note": "F* + Al(CH₃)₂(OCH₃) → OCH₃* + AlF(CH₃)₂. Al goes to a bridging F of the same Zn atom. The Al–F bond is already made at the path's start, and its forming may have a barrier. In r²SCAN+rVV10 this path's own products lie 1.5 eV above the saddle. It's on the prepared surface, which can rebuild to a lower form.", "r²SCAN+rVV10": 0.44, "HSE06-D3(BJ)": 0.51, "rev-vdW-DF2": 0.46, "RPBE": 0.64}, {"member": "α-cristobalite SiO₂(101) with 4.9 F per nm²", "note": "F* + Al(CH₃)₂(OCH₃) → OCH₃* + AlF(CH₃)₂. Al goes to a terminal F of the same Si atom. The path rises with no saddle."}, {"member": "β-ZrF₄(100)", "note": "F* + Al(CH₃)₂(OCH₃) → OCH₃* + AlF(CH₃)₂. Al goes to a terminal F of the same Zr atom. The Al–F bond is already made at the path's start, and its forming may have a barrier. In r²SCAN+rVV10 this path's own products lie 1.4 eV above the saddle. Its own record lists a doubt.", "r²SCAN+rVV10": 0.38, "HSE06-D3(BJ)": 0.43, "rev-vdW-DF2": 0.43, "RPBE": 0.6, "ωB97M-V": 0.38}], "agreement": {"margin": 0.03, "all methods but RPBE": {"on_each_member's_sign": {"agree": 4, "disagree": 0}, "on_each_pair's_order": {"agree": 5, "disagree": 0, "too_close_to_tell": 1}}, "all methods": {"on_each_member's_sign": {"agree": 4, "disagree": 0}, "on_each_pair's_order": {"agree": 5, "disagree": 0, "too_close_to_tell": 1}}, "HSE06-D3(BJ) against r²SCAN+rVV10": {"on_each_member's_sign": {"agree": 4, "disagree": 0}, "on_each_pair's_order": {"agree": 6, "disagree": 0}, "mean_difference": 0.025, "mean_absolute_difference_as_percent_of_the_mean_size": 4.0, "mean_absolute_difference_in_changes_between_members_as_percent_of_their_mean_size": 8.2}, "rev-vdW-DF2 against r²SCAN+rVV10": {"on_each_member's_sign": {"agree": 4, "disagree": 0}, "on_each_pair's_order": {"agree": 5, "disagree": 0, "too_close_to_tell": 1}, "mean_difference": -0.0225, "mean_absolute_difference_as_percent_of_the_mean_size": 6.6, "mean_absolute_difference_in_changes_between_members_as_percent_of_their_mean_size": 14.0}, "ωB97M-V against r²SCAN+rVV10": {"on_each_member's_sign": {"agree": 3, "disagree": 0}, "on_each_pair's_order": {"agree": 3, "disagree": 0}, "mean_difference": 0.00667, "mean_absolute_difference_as_percent_of_the_mean_size": 2.0, "mean_absolute_difference_in_changes_between_members_as_percent_of_their_mean_size": 5.8}, "RPBE against r²SCAN+rVV10": {"on_each_member's_sign": {"agree": 4, "disagree": 0}, "on_each_pair's_order": {"agree": 6, "disagree": 0}, "mean_difference": 0.0675, "mean_absolute_difference_as_percent_of_the_mean_size": 18.6, "mean_absolute_difference_in_changes_between_members_as_percent_of_their_mean_size": 35.5}}}, {"quantity": "the largest rise on the whole way from the reactants to the products, any desorption included, in eV", "methods_and_checks": [{"for": ["LaF₃(0001)", "LiF(100)", "fluorinated wurtzite ZnO(10-10), with 11.9 F per nm²", "β-ZrF₄(100)"], "about": "A model of a step in thermal atomic layer etching. Materials and reagents are varied systematically, so this pair needn't be a known or workable etch. A star marks what is bound to the surface. Each gas is the one written molecule, though some would condense or form dimers, as those of Al and Ga do strongly. Plane-wave PAW DFT on slabs in the DFT code, with no zero-point terms. A learned potential proposed the structures, r²SCAN+rVV10 converged them, and any other method is a single point on those. This sort missed our check against the temperatures at which chlorosilanes begin to exchange Cl for F on fluoride powders, which tests only an order. Over 14 cases, the path's highest point over the free reagent in r²SCAN+rVV10 put 16 of 22 like pairs (73%) in the measured order, where the mark was 75% and chance gives 50%. No other reagent or sort of surface was tested. Si(CH₃)₄, which doesn't react, lay above SiCl₄ on 5 of the 5 fluorides that have both values, where the mark was 5 of 6. No single step's measured barrier was found. RPBE has no dispersion term, so can put a state that dispersion binds, as it does a large adsorbed molecule, far too high. The methods' agreement is therefore also counted without it. A search with twice the effort and another seed led DFT to a highest saddle or a product over 0.1 eV lower in 8 of 28 repeated cases (by up to 1.19 eV), and to another sort of outcome in 3. On bare oxides alone, it found a lower one in 4 of 7. "}, {"for": ["α-cristobalite SiO₂(101) with 4.9 F per nm²"], "about": "A model of a step in thermal atomic layer etching. Materials and reagents are varied systematically, so this pair needn't be a known or workable etch. A star marks what is bound to the surface. Each gas is the one written molecule, though some would condense or form dimers, as those of Al and Ga do strongly. Plane-wave PAW DFT on slabs in the DFT code, with no zero-point terms. A learned potential proposed the structures, r²SCAN+rVV10 converged them, and any other method is a single point on those. This sort missed our check against the temperatures at which chlorosilanes begin to exchange Cl for F on fluoride powders, which tests only an order. Over 14 cases, the path's highest point over the free reagent in r²SCAN+rVV10 put 16 of 22 like pairs (73%) in the measured order, where the mark was 75% and chance gives 50%. No other reagent or sort of surface was tested. Si(CH₃)₄, which doesn't react, lay above SiCl₄ on 5 of the 5 fluorides that have both values, where the mark was 5 of 6. No single step's measured barrier was found. RPBE has no dispersion term, so can put a state that dispersion binds, as it does a large adsorbed molecule, far too high. The methods' agreement is therefore also counted without it. A value “on a cluster” is a hybrid's on the slab, corrected to the named method on a cluster that is cut from it, and so isn't independent of that hybrid's. A search with twice the effort and another seed led DFT to a highest saddle or a product over 0.1 eV lower in 8 of 28 repeated cases (by up to 1.19 eV), and to another sort of outcome in 3. On bare oxides alone, it found a lower one in 4 of 7. "}], "members": [{"member": "LaF₃(0001)", "note": "F* + Al(CH₃)₂(OCH₃) → OCH₃* + AlF(CH₃)₂. Al goes to a bridging F that isn't bonded to that La atom. The Al–F bond is already made at the path's start, and its forming may have a barrier. The path starts after a move of one of the surface's F, whose barrier is unknown. In r²SCAN+rVV10 this path's own products lie 1.0 eV above the saddle. No path was converged up to one of its minima, so a higher saddle may lie there. Its own record lists a doubt.", "r²SCAN+rVV10": 2.25, "HSE06-D3(BJ)": 2.25, "rev-vdW-DF2": 1.89, "RPBE": 1.08, "ωB97M-V": 2.21}, {"member": "LiF(100)", "note": "F* + Al(CH₃)₂(OCH₃) → OCH₃* + AlF(CH₃)₂. Al goes to a bridging F that isn't bonded to that Li atom. In r²SCAN+rVV10 this path's own products lie 0.6 eV above the saddle. Its own record lists a doubt.", "r²SCAN+rVV10": 1.99, "HSE06-D3(BJ)": 2.07, "rev-vdW-DF2": 1.71, "RPBE": 1.45, "ωB97M-V": 1.9}, {"member": "fluorinated wurtzite ZnO(10-10), with 11.9 F per nm²", "note": "F* + Al(CH₃)₂(OCH₃) → OCH₃* + AlF(CH₃)₂. Al goes to a bridging F of the same Zn atom. The Al–F bond is already made at the path's start, and its forming may have a barrier. In r²SCAN+rVV10 this path's own products lie 1.5 eV above the saddle. It's on the prepared surface, which can rebuild to a lower form. It runs up to products 0.1 eV above their lowest form.", "r²SCAN+rVV10": 1.97, "HSE06-D3(BJ)": 1.8, "rev-vdW-DF2": 1.54, "RPBE": 0.64}, {"member": "α-cristobalite SiO₂(101) with 4.9 F per nm²", "note": "F* + Al(CH₃)₂(OCH₃) → OCH₃* + AlF(CH₃)₂. Al goes to a terminal F of the same Si atom. No saddle was found on its path.", "r²SCAN+rVV10": 0.95, "CCSD(T) on a cluster": 0.87, "HSE06-D3(BJ)": 0.85, "rev-vdW-DF2": 0.67, "RPBE": 0.16, "ωB97M-V": 0.9}, {"member": "β-ZrF₄(100)", "note": "F* + Al(CH₃)₂(OCH₃) → OCH₃* + AlF(CH₃)₂. Al goes to a terminal F of the same Zr atom. The Al–F bond is already made at the path's start, and its forming may have a barrier. In r²SCAN+rVV10 this path's own products lie 1.4 eV above the saddle. In r²SCAN+rVV10 it is the leaving molecule's desorption (with any later settling of the surface), after the exchange, from the most strongly bound state that a separate search found, into which no path was calculated. Along the path alone it's 1.89 eV. Its own record lists a doubt.", "r²SCAN+rVV10": 2.11, "HSE06-D3(BJ)": 2.0, "rev-vdW-DF2": 1.69, "RPBE": 0.68, "ωB97M-V": 2.05}], "agreement": {"margin": 0.03, "all methods but RPBE and CCSD(T) on a cluster": {"on_each_member's_sign": {"agree": 5, "disagree": 0}, "on_each_pair's_order": {"agree": 8, "disagree": 1, "too_close_to_tell": 1}}, "all methods": {"on_each_member's_sign": {"agree": 5, "disagree": 0}, "on_each_pair's_order": {"agree": 7, "disagree": 2, "too_close_to_tell": 1}}, "HSE06-D3(BJ) against r²SCAN+rVV10": {"on_each_member's_sign": {"agree": 5, "disagree": 0}, "on_each_pair's_order": {"agree": 8, "disagree": 1, "too_close_to_tell": 1}, "mean_difference": -0.06, "mean_absolute_difference_as_percent_of_the_mean_size": 5.0, "mean_absolute_difference_in_changes_between_members_as_percent_of_their_mean_size": 22.3}, "rev-vdW-DF2 against r²SCAN+rVV10": {"on_each_member's_sign": {"agree": 5, "disagree": 0}, "on_each_pair's_order": {"agree": 8, "disagree": 0, "too_close_to_tell": 2}, "mean_difference": -0.354, "mean_absolute_difference_as_percent_of_the_mean_size": 19.1, "mean_absolute_difference_in_changes_between_members_as_percent_of_their_mean_size": 16.1}, "ωB97M-V against r²SCAN+rVV10": {"on_each_member's_sign": {"agree": 4, "disagree": 0}, "on_each_pair's_order": {"agree": 6, "disagree": 0}, "mean_difference": -0.06, "mean_absolute_difference_as_percent_of_the_mean_size": 3.3, "mean_absolute_difference_in_changes_between_members_as_percent_of_their_mean_size": 4.0}, "RPBE against r²SCAN+rVV10": {"on_each_member's_sign": {"agree": 5, "disagree": 0}, "on_each_pair's_order": {"agree": 7, "disagree": 2, "too_close_to_tell": 1}, "mean_difference": -1.05, "mean_absolute_difference_as_percent_of_the_mean_size": 56.7, "mean_absolute_difference_in_changes_between_members_as_percent_of_their_mean_size": 84.7}}}, {"quantity": "the saddle's energy from the gas, in eV", "methods_and_checks": [{"for": ["LaF₃(0001)", "LiF(100)", "fluorinated wurtzite ZnO(10-10), with 11.9 F per nm²", "β-ZrF₄(100)"], "about": "A model of a step in thermal atomic layer etching. Materials and reagents are varied systematically, so this pair needn't be a known or workable etch. A star marks what is bound to the surface. Each gas is the one written molecule, though some would condense or form dimers, as those of Al and Ga do strongly. Plane-wave PAW DFT on slabs in the DFT code, with no zero-point terms. A learned potential proposed the structures, r²SCAN+rVV10 converged them, and any other method is a single point on those. This sort missed our check against the temperatures at which chlorosilanes begin to exchange Cl for F on fluoride powders, which tests only an order. Over 14 cases, the path's highest point over the free reagent in r²SCAN+rVV10 put 16 of 22 like pairs (73%) in the measured order, where the mark was 75% and chance gives 50%. No other reagent or sort of surface was tested. Si(CH₃)₄, which doesn't react, lay above SiCl₄ on 5 of the 5 fluorides that have both values, where the mark was 5 of 6. No single step's measured barrier was found. RPBE has no dispersion term, so can put a state that dispersion binds, as it does a large adsorbed molecule, far too high. The methods' agreement is therefore also counted without it. A search with twice the effort and another seed led DFT to a highest saddle or a product over 0.1 eV lower in 8 of 28 repeated cases (by up to 1.19 eV), and to another sort of outcome in 3. On bare oxides alone, it found a lower one in 4 of 7. "}, {"for": ["α-cristobalite SiO₂(101) with 4.9 F per nm²"], "about": "A model of a step in thermal atomic layer etching. Materials and reagents are varied systematically, so this pair needn't be a known or workable etch. A star marks what is bound to the surface. Each gas is the one written molecule, though some would condense or form dimers, as those of Al and Ga do strongly. Plane-wave PAW DFT on slabs in the DFT code, with no zero-point terms. A learned potential proposed the structures, r²SCAN+rVV10 converged them, and any other method is a single point on those. This sort missed our check against the temperatures at which chlorosilanes begin to exchange Cl for F on fluoride powders, which tests only an order. Over 14 cases, the path's highest point over the free reagent in r²SCAN+rVV10 put 16 of 22 like pairs (73%) in the measured order, where the mark was 75% and chance gives 50%. No other reagent or sort of surface was tested. Si(CH₃)₄, which doesn't react, lay above SiCl₄ on 5 of the 5 fluorides that have both values, where the mark was 5 of 6. No single step's measured barrier was found. RPBE has no dispersion term, so can put a state that dispersion binds, as it does a large adsorbed molecule, far too high. The methods' agreement is therefore also counted without it. A value “on a cluster” is a hybrid's on the slab, corrected to the named method on a cluster that is cut from it, and so isn't independent of that hybrid's. A search with twice the effort and another seed led DFT to a highest saddle or a product over 0.1 eV lower in 8 of 28 repeated cases (by up to 1.19 eV), and to another sort of outcome in 3. On bare oxides alone, it found a lower one in 4 of 7. "}], "members": [{"member": "LaF₃(0001)", "note": "F* + Al(CH₃)₂(OCH₃) → OCH₃* + AlF(CH₃)₂. Al goes to a bridging F that isn't bonded to that La atom. The Al–F bond is already made at the path's start, and its forming may have a barrier. The path starts after a move of one of the surface's F, whose barrier is unknown. In r²SCAN+rVV10 this path's own products lie 1.0 eV above the saddle. No path was converged up to one of its minima, so a higher saddle may lie there. Its own record lists a doubt.", "r²SCAN+rVV10": -1.03, "HSE06-D3(BJ)": -1.07, "rev-vdW-DF2": -0.8, "RPBE": 0.19, "ωB97M-V": -0.97}, {"member": "LiF(100)", "note": "F* + Al(CH₃)₂(OCH₃) → OCH₃* + AlF(CH₃)₂. Al goes to a bridging F that isn't bonded to that Li atom. In r²SCAN+rVV10 this path's own products lie 0.6 eV above the saddle. Its own record lists a doubt.", "r²SCAN+rVV10": -0.16, "HSE06-D3(BJ)": -0.36, "rev-vdW-DF2": 0.09, "RPBE": 1.03, "ωB97M-V": -0.1}, {"member": "fluorinated wurtzite ZnO(10-10), with 11.9 F per nm²", "note": "F* + Al(CH₃)₂(OCH₃) → OCH₃* + AlF(CH₃)₂. Al goes to a bridging F of the same Zn atom. The Al–F bond is already made at the path's start, and its forming may have a barrier. In r²SCAN+rVV10 this path's own products lie 1.5 eV above the saddle. It's on the prepared surface, which can rebuild to a lower form. At the path's start the gas's O has already taken the site of F144, which has moved 2.2 Å. That move's saddle wasn't sought, and may lie above the given one.", "r²SCAN+rVV10": -2.05, "HSE06-D3(BJ)": -1.82, "rev-vdW-DF2": -1.62, "RPBE": -0.18}, {"member": "α-cristobalite SiO₂(101) with 4.9 F per nm²", "note": "F* + Al(CH₃)₂(OCH₃) → OCH₃* + AlF(CH₃)₂. Al goes to a terminal F of the same Si atom. The path rises with no saddle."}, {"member": "β-ZrF₄(100)", "note": "F* + Al(CH₃)₂(OCH₃) → OCH₃* + AlF(CH₃)₂. Al goes to a terminal F of the same Zr atom. The Al–F bond is already made at the path's start, and its forming may have a barrier. In r²SCAN+rVV10 this path's own products lie 1.4 eV above the saddle. Its own record lists a doubt.", "r²SCAN+rVV10": -2.09, "HSE06-D3(BJ)": -1.93, "rev-vdW-DF2": -1.68, "RPBE": -0.45, "ωB97M-V": -2.05}], "agreement": {"margin": 0.03, "all methods but RPBE": {"on_each_member's_sign": {"agree": 3, "disagree": 1}, "on_each_pair's_order": {"agree": 6, "disagree": 0}}, "all methods": {"on_each_member's_sign": {"agree": 2, "disagree": 2}, "on_each_pair's_order": {"agree": 6, "disagree": 0}}, "HSE06-D3(BJ) against r²SCAN+rVV10": {"on_each_member's_sign": {"agree": 4, "disagree": 0}, "on_each_pair's_order": {"agree": 6, "disagree": 0}, "mean_difference": 0.0375, "mean_absolute_difference_as_percent_of_the_mean_size": 11.8, "mean_absolute_difference_in_changes_between_members_as_percent_of_their_mean_size": 21.9}, "rev-vdW-DF2 against r²SCAN+rVV10": {"on_each_member's_sign": {"agree": 3, "disagree": 1}, "on_each_pair's_order": {"agree": 6, "disagree": 0}, "mean_difference": 0.33, "mean_absolute_difference_as_percent_of_the_mean_size": 24.8, "mean_absolute_difference_in_changes_between_members_as_percent_of_their_mean_size": 11.2}, "ωB97M-V against r²SCAN+rVV10": {"on_each_member's_sign": {"agree": 3, "disagree": 0}, "on_each_pair's_order": {"agree": 3, "disagree": 0}, "mean_difference": 0.0533, "mean_absolute_difference_as_percent_of_the_mean_size": 4.9, "mean_absolute_difference_in_changes_between_members_as_percent_of_their_mean_size": 1.0}, "RPBE against r²SCAN+rVV10": {"on_each_member's_sign": {"agree": 2, "disagree": 2}, "on_each_pair's_order": {"agree": 6, "disagree": 0}, "mean_difference": 1.48, "mean_absolute_difference_as_percent_of_the_mean_size": 111.1, "mean_absolute_difference_in_changes_between_members_as_percent_of_their_mean_size": 36.1}}}, {"quantity": "the adsorption energy, in eV", "methods_and_checks": [{"for": ["LaF₃(0001)", "LiF(100)", "fluorinated wurtzite ZnO(10-10), with 11.9 F per nm²", "β-ZrF₄(100)"], "about": "A model of a step in thermal atomic layer etching. Materials and reagents are varied systematically, so this pair needn't be a known or workable etch. A star marks what is bound to the surface. Each gas is the one written molecule, though some would condense or form dimers, as those of Al and Ga do strongly. Plane-wave PAW DFT on slabs in the DFT code, with no zero-point terms. A learned potential proposed the structures, r²SCAN+rVV10 converged them, and any other method is a single point on those. This sort missed our check against the temperatures at which chlorosilanes begin to exchange Cl for F on fluoride powders, which tests only an order. Over 14 cases, the path's highest point over the free reagent in r²SCAN+rVV10 put 16 of 22 like pairs (73%) in the measured order, where the mark was 75% and chance gives 50%. No other reagent or sort of surface was tested. Si(CH₃)₄, which doesn't react, lay above SiCl₄ on 5 of the 5 fluorides that have both values, where the mark was 5 of 6. No single step's measured barrier was found. RPBE has no dispersion term, so can put a state that dispersion binds, as it does a large adsorbed molecule, far too high. The methods' agreement is therefore also counted without it. A search with twice the effort and another seed led DFT to a highest saddle or a product over 0.1 eV lower in 8 of 28 repeated cases (by up to 1.19 eV), and to another sort of outcome in 3. On bare oxides alone, it found a lower one in 4 of 7. "}, {"for": ["α-cristobalite SiO₂(101) with 4.9 F per nm²"], "about": "A model of a step in thermal atomic layer etching. Materials and reagents are varied systematically, so this pair needn't be a known or workable etch. A star marks what is bound to the surface. Each gas is the one written molecule, though some would condense or form dimers, as those of Al and Ga do strongly. Plane-wave PAW DFT on slabs in the DFT code, with no zero-point terms. A learned potential proposed the structures, r²SCAN+rVV10 converged them, and any other method is a single point on those. This sort missed our check against the temperatures at which chlorosilanes begin to exchange Cl for F on fluoride powders, which tests only an order. Over 14 cases, the path's highest point over the free reagent in r²SCAN+rVV10 put 16 of 22 like pairs (73%) in the measured order, where the mark was 75% and chance gives 50%. No other reagent or sort of surface was tested. Si(CH₃)₄, which doesn't react, lay above SiCl₄ on 5 of the 5 fluorides that have both values, where the mark was 5 of 6. No single step's measured barrier was found. RPBE has no dispersion term, so can put a state that dispersion binds, as it does a large adsorbed molecule, far too high. The methods' agreement is therefore also counted without it. A value “on a cluster” is a hybrid's on the slab, corrected to the named method on a cluster that is cut from it, and so isn't independent of that hybrid's. A search with twice the effort and another seed led DFT to a highest saddle or a product over 0.1 eV lower in 8 of 28 repeated cases (by up to 1.19 eV), and to another sort of outcome in 3. On bare oxides alone, it found a lower one in 4 of 7. "}], "members": [{"member": "LaF₃(0001)", "note": "F* + Al(CH₃)₂(OCH₃) → OCH₃* + AlF(CH₃)₂. The gas is bound as an adduct, by its Al to the surface's F. Its own record lists a doubt.", "r²SCAN+rVV10": -2.3, "HSE06-D3(BJ)": -2.34, "rev-vdW-DF2": -1.96, "RPBE": -0.89, "ωB97M-V": -2.28}, {"member": "LiF(100)", "note": "F* + Al(CH₃)₂(OCH₃) → OCH₃* + AlF(CH₃)₂. The gas is bound as an adduct, by its Al to the surface's F. Its own record lists a doubt.", "r²SCAN+rVV10": -1.57, "HSE06-D3(BJ)": -1.76, "rev-vdW-DF2": -1.27, "RPBE": -0.41, "ωB97M-V": -1.49}, {"member": "fluorinated wurtzite ZnO(10-10), with 11.9 F per nm²", "note": "F* + Al(CH₃)₂(OCH₃) → OCH₃* + AlF(CH₃)₂. The gas is bound as an adduct, by its Al to the surface's F. It's on the prepared surface, which can rebuild to a lower form.", "r²SCAN+rVV10": -2.49, "HSE06-D3(BJ)": -2.33, "rev-vdW-DF2": -2.07, "RPBE": -0.82}, {"member": "α-cristobalite SiO₂(101) with 4.9 F per nm²", "note": "F* + Al(CH₃)₂(OCH₃) → OCH₃* + AlF(CH₃)₂. The gas is bound as an adduct, by its Al to the surface's O.", "r²SCAN+rVV10": -1.28, "CCSD(T) on a cluster": -1.22, "HSE06-D3(BJ)": -1.2, "rev-vdW-DF2": -1.02, "RPBE": 0.16, "ωB97M-V": -1.27}, {"member": "β-ZrF₄(100)", "note": "F* + Al(CH₃)₂(OCH₃) → OCH₃* + AlF(CH₃)₂. The gas is bound as an adduct, by its Al to the surface's F. Its own record lists a doubt.", "r²SCAN+rVV10": -2.47, "HSE06-D3(BJ)": -2.36, "rev-vdW-DF2": -2.1, "RPBE": -1.05, "ωB97M-V": -2.43}], "agreement": {"margin": 0.03, "all methods but RPBE and CCSD(T) on a cluster": {"on_each_member's_sign": {"agree": 5, "disagree": 0}, "on_each_pair's_order": {"agree": 7, "disagree": 0, "too_close_to_tell": 3}}, "all methods": {"on_each_member's_sign": {"agree": 4, "disagree": 1}, "on_each_pair's_order": {"agree": 7, "disagree": 1, "too_close_to_tell": 2}}, "HSE06-D3(BJ) against r²SCAN+rVV10": {"on_each_member's_sign": {"agree": 5, "disagree": 0}, "on_each_pair's_order": {"agree": 7, "disagree": 0, "too_close_to_tell": 3}, "mean_difference": 0.024, "mean_absolute_difference_as_percent_of_the_mean_size": 5.7, "mean_absolute_difference_in_changes_between_members_as_percent_of_their_mean_size": 25.6}, "rev-vdW-DF2 against r²SCAN+rVV10": {"on_each_member's_sign": {"agree": 5, "disagree": 0}, "on_each_pair's_order": {"agree": 9, "disagree": 0, "too_close_to_tell": 1}, "mean_difference": 0.338, "mean_absolute_difference_as_percent_of_the_mean_size": 16.7, "mean_absolute_difference_in_changes_between_members_as_percent_of_their_mean_size": 11.7}, "ωB97M-V against r²SCAN+rVV10": {"on_each_member's_sign": {"agree": 4, "disagree": 0}, "on_each_pair's_order": {"agree": 6, "disagree": 0}, "mean_difference": 0.0375, "mean_absolute_difference_as_percent_of_the_mean_size": 2.0, "mean_absolute_difference_in_changes_between_members_as_percent_of_their_mean_size": 5.3}, "RPBE against r²SCAN+rVV10": {"on_each_member's_sign": {"agree": 4, "disagree": 1}, "on_each_pair's_order": {"agree": 8, "disagree": 1, "too_close_to_tell": 1}, "mean_difference": 1.42, "mean_absolute_difference_as_percent_of_the_mean_size": 70.2, "mean_absolute_difference_in_changes_between_members_as_percent_of_their_mean_size": 31.6}}}, {"quantity": "the reaction energy, in eV", "methods_and_checks": [{"for": ["LaF₃(0001)", "LiF(100)", "fluorinated wurtzite ZnO(10-10), with 11.9 F per nm²", "β-ZrF₄(100)"], "about": "A model of a step in thermal atomic layer etching. Materials and reagents are varied systematically, so this pair needn't be a known or workable etch. A star marks what is bound to the surface. Each gas is the one written molecule, though some would condense or form dimers, as those of Al and Ga do strongly. Plane-wave PAW DFT on slabs in the DFT code, with no zero-point terms. A learned potential proposed the structures, r²SCAN+rVV10 converged them, and any other method is a single point on those. This sort missed our check against the temperatures at which chlorosilanes begin to exchange Cl for F on fluoride powders, which tests only an order. Over 14 cases, the path's highest point over the free reagent in r²SCAN+rVV10 put 16 of 22 like pairs (73%) in the measured order, where the mark was 75% and chance gives 50%. No other reagent or sort of surface was tested. Si(CH₃)₄, which doesn't react, lay above SiCl₄ on 5 of the 5 fluorides that have both values, where the mark was 5 of 6. No single step's measured barrier was found. RPBE has no dispersion term, so can put a state that dispersion binds, as it does a large adsorbed molecule, far too high. The methods' agreement is therefore also counted without it. A search with twice the effort and another seed led DFT to a highest saddle or a product over 0.1 eV lower in 8 of 28 repeated cases (by up to 1.19 eV), and to another sort of outcome in 3. On bare oxides alone, it found a lower one in 4 of 7. "}, {"for": ["α-cristobalite SiO₂(101) with 4.9 F per nm²"], "about": "A model of a step in thermal atomic layer etching. Materials and reagents are varied systematically, so this pair needn't be a known or workable etch. A star marks what is bound to the surface. Each gas is the one written molecule, though some would condense or form dimers, as those of Al and Ga do strongly. Plane-wave PAW DFT on slabs in the DFT code, with no zero-point terms. A learned potential proposed the structures, r²SCAN+rVV10 converged them, and any other method is a single point on those. This sort missed our check against the temperatures at which chlorosilanes begin to exchange Cl for F on fluoride powders, which tests only an order. Over 14 cases, the path's highest point over the free reagent in r²SCAN+rVV10 put 16 of 22 like pairs (73%) in the measured order, where the mark was 75% and chance gives 50%. No other reagent or sort of surface was tested. Si(CH₃)₄, which doesn't react, lay above SiCl₄ on 5 of the 5 fluorides that have both values, where the mark was 5 of 6. No single step's measured barrier was found. RPBE has no dispersion term, so can put a state that dispersion binds, as it does a large adsorbed molecule, far too high. The methods' agreement is therefore also counted without it. A value “on a cluster” is a hybrid's on the slab, corrected to the named method on a cluster that is cut from it, and so isn't independent of that hybrid's. A search with twice the effort and another seed led DFT to a highest saddle or a product over 0.1 eV lower in 8 of 28 repeated cases (by up to 1.19 eV), and to another sort of outcome in 3. On bare oxides alone, it found a lower one in 4 of 7. "}], "members": [{"member": "LaF₃(0001)", "note": "F* + Al(CH₃)₂(OCH₃) → OCH₃* + AlF(CH₃)₂. Its own record lists a doubt.", "r²SCAN+rVV10": -0.05, "HSE06-D3(BJ)": -0.08, "rev-vdW-DF2": -0.07, "RPBE": 0.14, "ωB97M-V": -0.07}, {"member": "LiF(100)", "note": "F* + Al(CH₃)₂(OCH₃) → OCH₃* + AlF(CH₃)₂. Its own record lists a doubt.", "r²SCAN+rVV10": 0.42, "HSE06-D3(BJ)": 0.31, "rev-vdW-DF2": 0.44, "RPBE": 0.62, "ωB97M-V": 0.41}, {"member": "fluorinated wurtzite ZnO(10-10), with 11.9 F per nm²", "note": "F* + Al(CH₃)₂(OCH₃) → OCH₃* + AlF(CH₃)₂. It's on the prepared surface, which can rebuild to a lower form. The surface after is in the lowest form that was found with the ligand on that atom, and not the path's own.", "r²SCAN+rVV10": -0.64, "rev-vdW-DF2": -0.67, "RPBE": -0.45, "HSE06-D3(BJ)": -0.63, "ωB97M-V": -0.65}, {"member": "α-cristobalite SiO₂(101) with 4.9 F per nm²", "note": "F* + Al(CH₃)₂(OCH₃) → OCH₃* + AlF(CH₃)₂.", "r²SCAN+rVV10": -0.32, "CCSD(T) on a cluster": -0.35, "HSE06-D3(BJ)": -0.36, "rev-vdW-DF2": -0.35, "RPBE": -0.26, "ωB97M-V": -0.36}, {"member": "β-ZrF₄(100)", "note": "F* + Al(CH₃)₂(OCH₃) → OCH₃* + AlF(CH₃)₂. Its own record lists a doubt.", "r²SCAN+rVV10": -0.65, "HSE06-D3(BJ)": -0.68, "rev-vdW-DF2": -0.65, "RPBE": -0.5, "ωB97M-V": -0.65}], "agreement": {"margin": 0.03, "all methods but RPBE and CCSD(T) on a cluster": {"on_each_member's_sign": {"agree": 5, "disagree": 0}, "on_each_pair's_order": {"agree": 9, "disagree": 0, "too_close_to_tell": 1}}, "all methods": {"on_each_member's_sign": {"agree": 4, "disagree": 1}, "on_each_pair's_order": {"agree": 9, "disagree": 0, "too_close_to_tell": 1}}, "HSE06-D3(BJ) against r²SCAN+rVV10": {"on_each_member's_sign": {"agree": 5, "disagree": 0}, "on_each_pair's_order": {"agree": 9, "disagree": 0, "too_close_to_tell": 1}, "mean_difference": -0.04, "mean_absolute_difference_as_percent_of_the_mean_size": 10.6, "mean_absolute_difference_in_changes_between_members_as_percent_of_their_mean_size": 9.2}, "rev-vdW-DF2 against r²SCAN+rVV10": {"on_each_member's_sign": {"agree": 5, "disagree": 0}, "on_each_pair's_order": {"agree": 9, "disagree": 0, "too_close_to_tell": 1}, "mean_difference": -0.012, "mean_absolute_difference_as_percent_of_the_mean_size": 4.8, "mean_absolute_difference_in_changes_between_members_as_percent_of_their_mean_size": 4.8}, "ωB97M-V against r²SCAN+rVV10": {"on_each_member's_sign": {"agree": 5, "disagree": 0}, "on_each_pair's_order": {"agree": 9, "disagree": 0, "too_close_to_tell": 1}, "mean_difference": -0.016, "mean_absolute_difference_as_percent_of_the_mean_size": 3.8, "mean_absolute_difference_in_changes_between_members_as_percent_of_their_mean_size": 3.3}, "RPBE against r²SCAN+rVV10": {"on_each_member's_sign": {"agree": 4, "disagree": 1}, "on_each_pair's_order": {"agree": 9, "disagree": 0, "too_close_to_tell": 1}, "mean_difference": 0.158, "mean_absolute_difference_as_percent_of_the_mean_size": 38.0, "mean_absolute_difference_in_changes_between_members_as_percent_of_their_mean_size": 11.7}}}]}